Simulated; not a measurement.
{"formula": "RuPt2", "space_group": "Immm", "property": "orbital make-up of the electronic states", "method": {"name": "r²SCAN, with Löwdin's projections of the states", "program": "our DFT code", "known_error": "In our tests on 61 crystals, our DFT code and VASP agreed within 0.05 eV on a centre and 1 point on a share nine times in ten, but another choice of orbitals often changes a share by 10 to 60% of itself, and typically moves a centre by 0.1 eV, or by 0.3 for an early metal's d and 0.7 for a metal's p."}, "notes": ["Our DFT code projects the states on free atoms' orbitals, made orthogonal by Löwdin's method, and our own script averages over energy, so counts and shares are approximate.", "A shell's centre is the mean energy of the middle 80% of its filled states, over all its element's atoms, and its marks are the means around their 10% and 90% points. Its count includes its share of the bonds, so a formally empty shell has one too.", "Energies are from the Fermi level, and states are counted down to −12 eV. A shell may have gaps between its marks, so its centre is a mean and needn't be a level. Weight in a distant band can pull a mark far out, and the centre too.", "Densities of states are of both spins, and are converged to about 5%, except beside narrow peaks and in dips. Those at the Fermi level are averaged over about 0.1 eV, so beside a steep edge they take in its tail.", "The rest of the states lies in shells that aren't named, such as most elements' outer s, or in no orbital, as between the atoms. Most metals' empty p shells aren't projected on, so their neighbours' counts and shares take in part of that weight.", "These states are calculated without spin–orbit coupling, which would split Pt 5d.", "The remaining notes are on the crystal's structure and ground state.", "The magnetic orders were compared without spin–orbit coupling, which is strong on Ru, and can change which is lowest.", "r²SCAN can give a metal moments that are too large, or that the real one lacks, and can choose the wrong order."], "caution": "The crystal's structure or ground state is in some doubt; see the notes after the results.", "values": {"filled_shells": {"Ru 4d": {"electrons_per_atom": 7.1, "centre_eV": -2.95, "lower_mark_eV": -6.1, "upper_mark_eV": -0.5}, "Pt 5d": {"electrons_per_atom": 8.9, "centre_eV": -3.91, "lower_mark_eV": -6.4, "upper_mark_eV": -1.1}}, "states_at_the_fermi_level_per_eV_per_atom": 1.24, "mean_states_per_eV_per_atom_in_ranges_from_the_fermi_level": {"−1.5 to 0 eV": 1.03, "−0.3 to 0 eV": 1.17, "0 to 0.3 eV": 1.16, "0 to 1.5 eV": 0.92}, "shares_at_the_fermi_level_percent": {"Pt 5d": 49, "Ru 4d": 47, "the rest": 4}, "states_at_the_fermi_level_per_eV_per_atom_of_its_element": {"Ru 4d": 1.75, "Pt 5d": 0.91}}, "structure": {"cell": {"a": 2.745, "b": 3.907, "c": 8.263}, "sites": [["Ru", "2a", 0, 0, 0], ["Pt", "4i", 0, 0, 0.3362]], "relaxed_in": "r²SCAN", "starting_structure": "a calculated one, made by putting other elements into a structure from the Materials Project or the Crystallography Open Database and relaxing it with the learned potential PET-OMat"}, "ground_state": {"method": "r²SCAN", "program": "our DFT code", "energy_above_hull_meV_per_atom": 46, "magnetic_order": "ferromagnetic"}, "notes_on_the_results": {"notes": ["Within 1.5 eV of the Fermi level the density of states, per eV and atom and averaged over about 0.1 eV, is highest (1.27) at +0.55 eV. Within 1.5 eV of the Fermi level it is lowest (0.31) at the upper end of that range.", "The remaining notes are on the crystal's structure and ground state.", "Another structure of this formula, one from Alexandria in space group I4/mmm, lies 18 meV per atom below the crystal."]}, "run_times": {"this_property": ["Our DFT code, r²SCAN single point with density of states (3 atoms, 14×14×14 k-mesh, 25×25×25 k-mesh for the density of states, spin-polarised): 42 s on 16 vCPUs (AMD EPYC)."]}}